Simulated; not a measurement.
{"formula": "Rb3AuHCl", "space_group": "P2_1/m", "property": "electric field gradients and quadrupole couplings", "method": {"name": "r²SCAN+rVV10", "program": "dft", "known_error": "These runs use's own PAW data, which differ from the ground state's."}, "notes": ["The gradients are for atoms at rest. Vzz is the tensor's principal value of largest size. A coupling is the size of eQVzz/h, for the isotope's tabulated quadrupole moment Q (Stone, IAEA, INDC(NDS)-0833, 2021). A site's number counts its element's sites in the structure's order.", "Spin–orbit coupling is left out, which can move the gradients at and beside Au. In our tests it moved some heavy elements' by next to nothing, and Bi's in Bi₂Se₃ by over half.", "Our tests had no ²H.", "The remaining notes are on the crystal's structure and ground state.", "In our tests on compounds of Rh, Ir, Pd, Pt or Au with oxygen or a halogen, the gap in r²SCAN+rVV10 was typically 30 to 50% narrower than HSE06's, which may itself be too wide."], "structure": {"cell": {"a": 7.912, "b": 4.504, "c": 11.734, "beta": 102.14}, "sites": [["Rb", "2e", 0.0433, 0.25, 0.1706], ["Rb", "2e", 0.2193, 0.25, 0.5185], ["Rb", "2e", 0.5632, 0.25, 0.174], ["Au", "2e", 0.6491, 0.25, 0.6784], ["H", "2e", 0.8724, 0.25, 0.3596], ["Cl", "2e", 0.2372, 0.25, 0.9508]], "relaxed_in": "r²SCAN+rVV10", "starting_structure": "a calculated one from the Alexandria database"}, "values": {"sites": {"Rb1": {"Vzz_1e21_V_per_m2": -3.17, "asymmetry": 0.06, "isotope": "87Rb", "quadrupole_coupling_size_MHz": 10.2, "highest_NQR_line_MHz": 5.12}, "Rb2": {"Vzz_1e21_V_per_m2": -2.07, "asymmetry": 0.55, "isotope": "87Rb", "quadrupole_coupling_size_MHz": 6.69, "highest_NQR_line_MHz": 3.51}, "Rb3": {"Vzz_1e21_V_per_m2": -2.3, "asymmetry": 0.5, "isotope": "87Rb", "quadrupole_coupling_size_MHz": 7.41, "highest_NQR_line_MHz": 3.85}, "Au": {"Vzz_1e21_V_per_m2": 0.95, "asymmetry": 0.39, "Vzz_axis": "at 49° to its shortest bond (to Rb)", "isotope": "197Au", "quadrupole_coupling_size_MHz": 12.6, "highest_NQR_line_MHz": 6.47}, "H": {"Vzz_1e21_V_per_m2": 0.03, "asymmetry": 0.71, "isotope": "2H", "quadrupole_coupling_size_MHz": 0.0021, "highest_NQR_line_MHz": 0.0019}, "Cl": {"Vzz_1e21_V_per_m2": 0.37, "asymmetry": 0.05, "isotope": "35Cl", "quadrupole_coupling_size_MHz": 0.725, "highest_NQR_line_MHz": 0.363}}}, "ground_state": {"method": "r²SCAN+rVV10", "program": "dft", "energy_above_hull_meV_per_atom": 59, "magnetic_order": "none"}, "notes_on_the_results": {"notes": ["By Löwdin's projections in the DFT code, Au's d orbitals hold 9.96 electrons, and dxy + dx²−y² − (dxz + dyz)/2 − dz² is 0.00, with z along the axis of Vzz. These counts move charge from anions to cations, so they compare only between sites with like neighbours, and to about 0.03 electron. A positive imbalance makes Vzz more positive, but uneven p orbitals, which aren't counted, often outweigh it.", "The gradient at Au is less sure than the known error says. Those of linear gold(I) were 11 to 38% too small, and those of square-planar gold(III) up to 1.9 mm/s off, most of all where the measured one is near zero."]}, "run_times": {"this_property": ["r²SCAN+rVV10 single point with electric field gradients (12 atoms, 96 k-points): 59 s on 4 vCPUs (Intel Xeon).", "r²SCAN+rVV10 single point (12 atoms, 96 k-points): 17 s on 16 vCPUs (Intel Xeon).", "Together these used 8.5 vCPU-minutes."]}}